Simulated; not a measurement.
{"formula": "Ca5FeSi6O18", "space_group": "P-1", "property": "effective masses", "method": {"name": "r²SCAN+U without spin–orbit coupling or phonons, as the bare bands' conductivity masses, averaged over each edge's carriers at 300 K", "program": "The DFT code and BoltzTraP2 26.3.1"}, "notes": ["A carrier's mass is the harmonic mean over directions.", "The distance to the next band is the least at one k-point, among the states within 0.1 eV of the edge.", "A density-of-states mass is that of one band with both spins which would hold as many carriers.", "The moments are held in their order, which a real crystal may have lost at 300 K. Another order, even of nearly the same energy, can halve or double a heavy mass.", "Values are capped at 50 mₑ. A heavier mass is only rough, and the interpolation's noise can make it far too light.", "These masses can depend strongly on the U, and with the same U two codes differed by a quarter in one of our tests. Real carriers in such a crystal may hop as small polarons, which are left out.", "Coordinates of k are in the reciprocal axes of the conventional cell.", "The remaining notes are on the crystal's structure and ground state.", "In our tests on oxides, the gap in r²SCAN with a U missed measured ones by 0.5 eV on average, and was about as often too wide as too narrow.", "r²SCAN+U can choose the wrong magnetic order, or give one to a crystal that really has none."], "caution": "Some of these results are doubtful; see the notes after them.", "values": {"electron_mass_mₑ": 1.7, "electron_masses_by_direction_mₑ": {"at 9° from the normal to the ab plane": 1.5, "at 3° from a": 1.6, "at 4° from the normal to the ac plane": 2.2}, "electron_density_of_states_mass_mₑ": 1.0, "effective_density_of_conduction_states_at_300_K_per_cm3": 2.6e+19, "conduction_bottom_at": "Γ", "distance_to_the_next_conduction_band_of_its_spin_eV": 0.13, "distance_to_the_conduction_bottom_of_the_other_spin_eV": 0.01, "hole_mass_mₑ": "over 50", "hole_masses_by_direction_mₑ": {"at 2° from a": "over 50", "at 11° from the normal to the ac plane": "over 50", "at 5° from the normal to the ab plane": "over 50"}, "hole_density_of_states_mass_mₑ": 19, "effective_density_of_valence_states_at_300_K_per_cm3": 2.1e+21, "valence_top_at": "zone-boundary point k = (0.5, 0.5, 0)", "distance_to_the_next_valence_band_of_its_spin_eV": 1.94, "distance_to_the_valence_top_of_the_other_spin_eV": 1.24}, "structure": {"cell": {"a": 7.253, "b": 7.854, "c": 7.865, "alpha": 88.86, "beta": 62.75, "gamma": 76.49}, "sites": [["Ca", "1a", 0, 0, 0], ["Ca", "2i", 0.2051, 0.7012, 0.2544], ["Ca", "2i", 0.3087, 0.3003, 0.7491], ["Fe", "1d", 0.5, 0, 0], ["Si", "2i", 0.0335, 0.3104, 0.2268], ["Si", "2i", 0.2494, 0.1026, 0.4546], ["Si", "2i", 0.4109, 0.6936, 0.7633], ["O", "2i", 0.0221, 0.5146, 0.2114], ["O", "2i", 0.0619, 0.2365, 0.4134], ["O", "2i", 0.1319, 0.0997, 0.6846], ["O", "2i", 0.1934, 0.7268, 0.7391], ["O", "2i", 0.2143, 0.1808, 0.0368], ["O", "2i", 0.3423, 0.8112, 0.9589], ["O", "2i", 0.3622, 0.9275, 0.307], ["O", "2i", 0.4245, 0.2207, 0.4201], ["O", "2i", 0.4938, 0.5126, 0.2473]], "relaxed_in": "r²SCAN+U (U = 2.5 eV on Fe)", "starting_structure": "a calculated one from the Open Quantum Materials Database"}, "ground_state": {"method": "r²SCAN+U", "program": "dft", "energy_above_hull_meV_per_atom": 1, "magnetic_order": "ferromagnetic", "kind_of_order_is_decided_in_this_method": false}, "notes_on_the_results": {"notes": ["The valence band comes within 0.02 eV of its top at Γ too.", "Holes, whose edge lies at the zone-boundary point k = (0.5, 0.5, 0): 390 mₑ at 2° from a, 4200 at 11° from the normal to the ac plane and 12000 at 5° from the normal to the ab plane, with a harmonic mean of 1000. Their band comes within 0.02 eV of that edge at Γ, where the gap counts as direct. Their density-of-states mass, that of one band with both spins which would hold as many carriers as all their valleys do, is 19.1 mₑ. At the edge's own wavevector, the next band of its spin lies 1.95 eV lower. Among the states within 0.1 eV of the edge, that vertical distance falls to about 1.94 eV. The other spin's edge lies about 1.24 eV lower.", "HSE06 puts a band edge in another valley, so the masses may differ from these.", "The remaining notes are on the crystal's structure and ground state.", "The magnetic order is undecided, since the lowest states are too close to rank with confidence. The spins lie 7.3 Å or more apart and hardly couple, so they would be paramagnetic at all but the lowest temperatures."], "on_the_method": {"known_error": "We have no test on magnets or on bands as narrow as its holes', whose masses depend strongly on the functional and the U, and whose real carriers often hop as small polarons."}}, "run_times": {"this_property": ["r²SCAN+U single point with band energies, 5 runs (30 atoms, 120 k-points, spin-polarised): from 61 s (bands at 85 k-points) to 88 s (bands at 160 k-points) on 16 vCPUs (AMD EPYC), summing to 6.5 min.", "BoltzTraP2, band interpolation and Boltzmann transport (30 atoms, 5 bands, 434 irreducible k-points): 6 s on 4 vCPUs (AMD EPYC).", "Together these used 1.7 vCPU-hours."]}}